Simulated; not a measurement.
{"formula": "C12H12CdI2N2", "space_group": "C2/c", "property": "effective masses", "method": {"name": "r²SCAN+rVV10 without spin–orbit coupling or phonons, as the bare bands' conductivity masses, averaged over each edge's carriers at 300 K", "program": "The DFT code and BoltzTraP2 26.3.1", "known_error": "In our tests against HSE06 with spin–orbit coupling, r²SCAN's mean masses were 8% off for the electrons of 12 semiconductors and 13% off for the holes of nine, which were mostly too light."}, "notes": ["A carrier's mass is the harmonic mean over directions.", "The distance to the next band is the least at one k-point, among the states within 0.1 eV of the edge.", "Values are capped at 50 mₑ. A heavier mass is only rough, and the interpolation's noise can make it far too light.", "Coordinates of k are in the reciprocal axes of the conventional cell.", "The remaining notes are on the crystal's structure and ground state.", "The gap in r²SCAN+rVV10 is typically 20 to 30% too narrow, by our tests."], "structure": {"cell": {"a": 16.94, "b": 4.404, "c": 19.218, "beta": 98.2}, "sites": [["N", "8f", 0.0887, -0.0111, 0.3496], ["H", "8f", 0.0496, 0.2517, 0.4657], ["H", "8f", 0.0536, 0.1353, 0.8777], ["H", "8f", 0.1255, 0.1602, 0.8294], ["H", "8f", 0.1288, 0.3794, 0.0395], ["H", "8f", 0.1941, 0.0984, 0.1005], ["H", "8f", 0.2263, 0.2298, 0.3267], ["Cd", "4e", 0, 0.1266, 0.25], ["C", "8f", 0.1056, 0.331, 0.4509], ["C", "8f", 0.1329, 0.2133, 0.3915], ["C", "8f", 0.1512, 0.4584, 0.9927], ["C", "8f", 0.2046, 0.3187, 0.3731], ["C", "8f", 0.2251, 0.3574, 0.9769], ["C", "8f", 0.2502, 0.0283, 0.0847], ["I", "8f", 0.094, 0.4376, 0.6867]], "relaxed_in": "r²SCAN+rVV10", "starting_structure": "a measured one from the Crystallography Open Database"}, "values": {"electron_mass_mₑ": 1.1, "electron_masses_by_direction_mₑ": {"along [101]": 0.63, "along b": 0.88, "at 8° from [10−1]": 12}, "electron_mass_within_layers_mₑ": 0.74, "electron_density_of_states_mass_mₑ": 2.0, "effective_density_of_conduction_states_at_300_K_per_cm3": 7.1e+19, "conduction_bottom_at": "near k = (0, 0.5, 0)", "distance_to_the_next_conduction_band_eV": 0.06, "hole_mass_mₑ": 2.2, "hole_masses_by_direction_mₑ": {"along b": 0.79, "along [101]": 10, "at 7° from [10−1]": "over 50"}, "hole_mass_within_layers_mₑ": 1.5, "hole_density_of_states_mass_mₑ": 4.9, "effective_density_of_valence_states_at_300_K_per_cm3": 2.8e+20, "valence_top_at": "zone-boundary point k = (0.5, 0.5, −0.5)", "distance_to_the_next_valence_band_eV": 0.0}, "ground_state": {"method": "r²SCAN+rVV10", "program": "dft", "energy_above_hull_meV_per_atom": 136, "magnetic_order": "none"}, "notes_on_the_results": {"notes": ["The valence band comes within 0.02 eV of its top at a point near k = (0, 0.5, 0) too.", "Holes, whose edge lies at the zone-boundary point k = (0.5, 0.5, −0.5): 0.79 mₑ along b, 10.3 along [101] and over 2600 at 7° from [10−1], with a harmonic mean of 2.19. Within the layers the mass runs from 0.79 mₑ along b to 10.3 along [101], with a harmonic mean of 1.46. Their band comes within 0.02 eV of that edge at a point near k = (0, 0.5, 0), where the gap counts as direct. Their density-of-states mass, with all bands and valleys, is 4.95 mₑ. At the edge's own wavevector, the next band lies 0.04 eV lower. Among the states within 0.1 eV of the edge, that vertical distance falls to zero."]}, "run_times": {"this_property": ["r²SCAN+rVV10 single point with band energies, 7 runs (58 atoms, 15 k-points): from 9 s (bands at 2 k-points) to 71 s (bands at 320 k-points) on 16 vCPUs (AMD EPYC), summing to 5.1 min.", "BoltzTraP2, band interpolation and Boltzmann transport (58 atoms, 5 bands, 536 irreducible k-points): 14 s on 4 vCPUs (AMD EPYC).", "Together these used 83 vCPU-minutes."]}}